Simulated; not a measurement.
{"series": "Loss of NEtMe from MCl(NEtMe) as a radical, in the gas", "what_changes": "the central atom, M", "about": "These values are gathered from the members' own records, and the series may have further members that aren't given here. A pair of members is compared in the methods that have both. The methods disagree on it if two put it in opposite orders, each by more than any stated margin, and it's otherwise too close to tell if one is within that margin. Signs are counted likewise. A percentage is null where the mean size is within the margin. Agreement between methods doesn't show that they're right.", "quantities": [{"quantity": "the reaction's enthalpy at 298 K, in kJ/mol", "methods_and_checks": ["Single points, in Gaussian bases, on PBE0-D3(BJ) structures, with shared vibrational and spin–orbit terms. CCSD(T) is in a triple-zeta basis, with MP2's correction to quadruple zeta. A member may never have been made. The check that follows covers only the members that are marked as within it. On 36 measured main-group bond enthalpies (nearly all to H, halogens or alkyls, and none of them to Ga or In), ωB97M-V is off by a mean of 10 kJ/mol (3.1%), and passes the marks that were set beforehand."], "members": [{"member": "MgCl(NEtMe)", "ωB97M-V": 291.1, "PBE0-D3(BJ)": 267.9, "r²SCAN-D4": 261.6, "ωB97M(2)": 280.1, "CCSD(T)": 294.0}, {"member": "ZnCl(NEtMe)", "ωB97M-V": 281.4, "PBE0-D3(BJ)": 266.8, "r²SCAN-D4": 262.6, "ωB97M(2)": 292.5, "CCSD(T)": 306.4}, {"member": "SeCl(NEtMe)", "ωB97M-V": 224.1, "PBE0-D3(BJ)": 224.0, "r²SCAN-D4": 215.1, "ωB97M(2)": 239.4, "CCSD(T)": 234.2}, {"member": "TeCl(NEtMe)", "note": "TeCl has a degenerate ground state, whose spin–orbit lowering (about 22 kJ/mol to first order) is treated only roughly, and may be missed in part or wholly. Every method shares that error.", "ωB97M-V": 186.8, "PBE0-D3(BJ)": 186.7, "r²SCAN-D4": 175.4, "ωB97M(2)": 202.9, "CCSD(T)": 199.7}], "agreement": {"margin": 4.0, "all methods": {"on_each_member's_sign": {"agree": 4, "disagree": 0}, "on_each_pair's_order": {"agree": 5, "disagree": 1}}, "PBE0-D3(BJ) against ωB97M-V": {"on_each_member's_sign": {"agree": 4, "disagree": 0}, "on_each_pair's_order": {"agree": 5, "disagree": 0, "too_close_to_tell": 1}, "mean_difference": -9.5, "mean_absolute_difference_as_percent_of_the_mean_size": 3.9, "mean_absolute_difference_in_changes_between_members_as_percent_of_their_mean_size": 22.6}, "r²SCAN-D4 against ωB97M-V": {"on_each_member's_sign": {"agree": 4, "disagree": 0}, "on_each_pair's_order": {"agree": 5, "disagree": 0, "too_close_to_tell": 1}, "mean_difference": -17.2, "mean_absolute_difference_as_percent_of_the_mean_size": 7.0, "mean_absolute_difference_in_changes_between_members_as_percent_of_their_mean_size": 18.6}, "ωB97M(2) against ωB97M-V": {"on_each_member's_sign": {"agree": 4, "disagree": 0}, "on_each_pair's_order": {"agree": 5, "disagree": 1}, "mean_difference": 7.88, "mean_absolute_difference_as_percent_of_the_mean_size": 5.4, "mean_absolute_difference_in_changes_between_members_as_percent_of_their_mean_size": 23.1}, "CCSD(T) against ωB97M-V": {"on_each_member's_sign": {"agree": 4, "disagree": 0}, "on_each_pair's_order": {"agree": 5, "disagree": 1}, "mean_difference": 12.7, "mean_absolute_difference_as_percent_of_the_mean_size": 5.2, "mean_absolute_difference_in_changes_between_members_as_percent_of_their_mean_size": 18.7}}}, {"quantity": "the length of the bond that breaks, in Å", "methods_and_checks": ["Relaxed in PBE0-D3(BJ), in the DFT code. On 33 measured gas-phase bond lengths, PBE0-D3(BJ) is off by a mean of 0.009 Å (0.5%), and passes the marks that were set beforehand."], "members": [{"member": "MgCl(NEtMe)", "PBE0-D3(BJ)": 1.89}, {"member": "ZnCl(NEtMe)", "PBE0-D3(BJ)": 1.793}, {"member": "SeCl(NEtMe)", "PBE0-D3(BJ)": 1.78}, {"member": "TeCl(NEtMe)", "PBE0-D3(BJ)": 1.961}]}]}